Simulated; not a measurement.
{"formula": "RhPb", "space_group": "P6/mmm", "property": "relaxed structure and ground state", "method": {"name": "r²SCAN+rVV10", "program": "dft", "spin_orbit_shift_from": {"band gap": "r²SCAN+rVV10+SOC", "formation energy": "r²SCAN+rVV10+SOC"}, "in_general": "The crystal is relaxed with density functional theory in a plane-wave PAW code, using r²SCAN+rVV10, with spin. That is r²SCAN, a meta-GGA functional, with the nonlocal rVV10 term for dispersion forces. DFT starts from a learned potential's guess (PET-MAD or PET-OMat) where that lies near the starting structure, and from the starting structure too where the guess goes far. A few collinear magnetic orders are tried wherever a moment survives, and the relaxation keeps the starting symmetry unless such an order lowers it. All this is at 0 K, for perfectly ordered crystals, without zero-point energy, spin–orbit coupling or a Hubbard U."}, "values": {"volume_Å3_per_atom": 20.66, "density_g_per_cm3": 12.46, "formation_energy_eV_per_atom": -0.137, "cohesive_energy_eV_per_atom": 4.6, "band_gap_eV": 0.0, "formation_energy_with_spin_orbit_eV_per_atom": -0.108, "band_gap_with_spin_orbit_eV": 0.0, "magnetic_order": "none"}, "structure": {"cell": {"a": 5.68, "c": 4.436}, "sites": [["Rh", "3f", 0.5, 0, 0], ["Pb", "1a", 0, 0, 0], ["Pb", "2d", "1/3", "2/3", 0.5]], "relaxed_in": "r²SCAN+rVV10", "starting_structure": "a measured one from the Crystallography Open Database", "before_relaxation": {"space_group": "P6/mmm", "cell": {"a": 5.678, "c": 4.428}, "sites": [["Rh", "3f", 0.5, 0, 0], ["Pb", "1a", 0, 0, 0], ["Pb", "2d", "1/3", "2/3", 0.5]]}}, "measured": ["Measured at an unlisted temperature: a = 5.678 Å and c = 4.428 Å (Zeitschrift für Metallkunde 63, 751, 1972; COD 1537877). The relaxed volume is 0.2% larger."], "notes_on_the_results": {"notes": ["Relaxed RhPb: space group P6/mmm, 6 atoms in the primitive cell, 20.66 Å³ per atom, 12.46 g/cm³", "Neighbours: Rh has 6 Pb (4 at 2.76 and 2 at 2.84 Å) and 4 Rh at 2.84 Å. Pb1 has 6 Rh at 2.84 Å. Pb2 has 6 Rh at 2.76 Å and 3 Pb at 3.28 Å.", "Formation energy: −0.137 eV per atom, from fcc Rh (space group Fm-3m) and fcc Pb (space group Fm-3m).", "Magnetism: no moments. No lower state came from starting with parallel spins.", "Band gap (r²SCAN+rVV10): none, so it is a metal. The density of states at the Fermi level, averaged over about 0.1 eV, is 0.32 per eV per atom.", "In r²SCAN+rVV10 it is a metal with spin–orbit coupling and without it. The coupling raises the density of states at the Fermi level by 0.03 per eV per atom, to 0.35.", "In r²SCAN+rVV10 the coupling raises the formation energy by 0.029 eV per atom, to −0.108."]}, "run_times": {"this_calculation": ["r²SCAN+rVV10 single point, 5 runs (6 atoms): from 6 s (80 k-points, spin-polarised) to 15 s (891 k-points) on 4 vCPUs (AMD EPYC), summing to 48 s.", "r²SCAN+rVV10 relaxation (6 atoms, 441 k-points, 5 steps): 11 s on 4 vCPUs (AMD EPYC).", "r²SCAN+rVV10 relaxation (6 atoms, 891 k-points, 4 steps): 7 s on 16 vCPUs (Intel Xeon).", "r²SCAN+rVV10 single point with band energies (6 atoms, 441 k-points, bands at 166 k-points): 17 s on 4 vCPUs (Intel Xeon).", "r²SCAN+rVV10 single point with density of states (6 atoms, 175 k-points, 1,400-point k-mesh for the density of states): 14 s on 4 vCPUs (AMD EPYC).", "r²SCAN+rVV10+SOC single point with density of states (6 atoms, 175 k-points, 1,400-point k-mesh for the density of states): 9 s on 16 vCPUs (Intel Xeon).", "Together these used 10 vCPU-minutes."]}}